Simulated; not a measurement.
{"property": "migration barrier, by several methods", "host": "TiO2", "host_structure": "anatase", "defect": "interstitial Sn", "charge": 4, "unpaired_electrons": 0, "definition": "The highest point of the lowest path that was found on which the guest can travel without end in at least one direction, counted from the defect's lowest form (a form is a relaxed local minimum), at a fixed charge and spin. As for diffusion in equilibrium, the path needn't pass through that form, though a guest that starts there has to get out of it first. The guest may take a host atom's site while that atom stays beside it (within 3.3 Å for the lowest form, unless the path has a lower one, and about 4.7 Å on the way, or 0.3 Å more in the larger cell). It leaves out the energy to form the defect, and any trapping at others. That path is r²SCAN's, for travel in all three dimensions. A rough first look in r²SCAN tried the charges +4, +2 and 0, and set aside +2 and 0, for which it had no lowest form that held its carriers. This one was taken as the only one left. It needn't be the stable one at a given Fermi level.", "in_every_method": "The structures are r²SCAN's, in fixed supercells on the host's r²SCAN lattice, and the other methods' values are at those. A method shares the doubts of those that it builds on. There is no zero-point, thermal or spin–orbit term, and the two functionals have no added dispersion term. The values are for supercells with no spin polarisation, and a state with opposite moments on two parts of the defect can be lower. A charged cell has a uniform background, and no correction, which would nearly cancel in a barrier.", "check_against_measurements": "The only measured barriers of interstitials in oxides were of H, Li and He in TiO₂, SnO₂ and In₂O₃. The methods agreed far better with each other than with those. The search can miss a lower form or path, which no later method would mend, and a measured barrier can include trapping or be along a harder direction.", "methods": [{"method": "r²SCAN", "program": "dft", "how": "Plane-wave PAW DFT, on the host's r²SCAN lattice, with the supercell fixed and all atoms free. Forms were relaxed from many starts and joined by climbing-image elastic bands, in r²SCAN at 420 eV, in 96 sites with one mean-value k-point. The search then went on from its low forms and hops in 216 sites with one mean-value k-point. In all it took 131 relaxations and 97 bands in r²SCAN. r²SCAN's barrier is from single points on the deciding structures, at 520 eV with 2×2×2 k-points. Those runs were made earlier, and aren't among the times below.", "known_error": "It missed 5 measured barriers in oxides by 0.42 eV on average (at worst 1.16 too low).", "doubts": ["Some of these results are doubtful; see the notes after them."], "barrier_eV": 1.48, "notes_on_the_results": {"doubts": ["In r²SCAN a form with the displaced host atom further from the guest, or the host further rearranged, lies up to 0.2 eV below the lowest compact form. It isn't the zero here, so the barrier may be too low by that much, or the defect may break up before it travels."]}}, {"method": "HSE06", "program": "dft", "how": "r²SCAN's value, plus the change from r²SCAN to HSE06 in self-consistent single points, in 96 sites at 520 eV with one mean-value k-point.", "known_error": "It missed 5 measured barriers in oxides by 0.44 eV on average (at worst 1.17 too low).", "barrier_eV": 1.61}, {"method": "RPA+ on r²SCAN's orbitals", "program": "dft", "how": "r²SCAN's value, plus the change from r²SCAN to exact exchange with random-phase correlation and a local short-range correction, evaluated once on r²SCAN's orbitals. That is for the whole cell of 96 sites at 500 eV, without the cores' correlation, at the one k-point (½, ½, 0).", "known_error": "It missed 5 measured barriers in oxides by 0.47 eV on average (at worst 1.16 too low). Another k-point moved its change by up to 0.24 eV in a test with a small gap, and by 0.03 or less in four others.", "barrier_eV": 1.39, "each_run_with_its_scf": ["27.1 minutes on 32 vCPUs, with 24 GiB", "29.2 minutes on 32 vCPUs, with 24 GiB"]}, {"method": "RPA+ on HSE06's orbitals", "program": "dft", "how": "HSE06's value, plus the change from HSE06 to exact exchange with random-phase correlation and a local short-range correction, evaluated once on HSE06's orbitals. That is for the whole cell of 96 sites at 500 eV, without the cores' correlation, at the one k-point (½, ½, 0).", "known_error": "It missed 5 measured barriers in oxides by 0.47 eV on average (at worst 1.16 too low). Other k-points moved its change by up to 0.05 eV in five hops in Si and Ge.", "barrier_eV": 1.44, "each_run_with_its_scf": ["31.8 minutes on 32 vCPUs, with 34 GiB", "35.0 minutes on 32 vCPUs, with 34 GiB"]}, {"method": "CCSD(T) embedded in RPA+", "program": "dft", "how": "The value in RPA+ on HSE06's orbitals, plus the change when coupled cluster with singles, doubles and perturbative triples replaces it for a region around the defect, in the same cell and at the same k-point. It keeps about 8 to 11 virtual natural orbitals for each occupied one, with an MP2 correction for more. The rest of the crystal stays in RPA+.", "known_error": "It missed 5 measured barriers in oxides by 0.46 eV on average (at worst 1.13 too low). A larger region or more virtual orbitals moved it by up to 0.03 eV in five simple closed-shell hops.", "why_null": "It wasn't run, since a region of whole shells, with all the nearest neighbours of the atoms that change, would have over about 48 occupied orbitals, the limit that was set for these machines' memory.", "barrier_eV": null}], "structures": {"about": "r²SCAN's places in the smaller cell, in Å, of the atoms near the change, at the minimum and then at the saddle, where like atoms are paired by nearness. The saddle needn't lie beside the minimum, so the arrows needn't show a single hop, and an atom's periodic image may be nearer to the guest than the place that is shown.", "unit_cell_ang": [[3.778, 0.0, 0.0], [0.0, 3.778, 0.0], [0.0, 0.0, 9.583]], "supercell_ang": [[-7.556, -7.556, 0.0], [7.556, -7.556, 0.0], [0.0, 7.556, 9.583]], "atoms": ["Sn 0.00 0.00 0.00 → -1.89 -1.14 0.94", "Ti 0.00 2.05 -2.07 → 0.24 0.33 -0.12", "O 1.96 0.03 -0.50 → 1.99 0.10 -0.41", "O 0.00 2.05 -0.22 → 0.15 2.07 0.40", "O 1.74 2.04 -2.74 → 1.90 2.04 -2.81", "O -1.74 2.04 -2.74 → -1.89 2.06 -2.82", "O 0.00 3.93 -2.11 → 0.00 3.94 -2.00", "O 0.00 0.12 -2.13 → 0.03 0.22 -1.99", "O 0.00 -1.89 0.50 → -0.04 -1.73 0.38", "O -1.96 0.03 -0.50 → -1.89 0.27 -0.42", "O -1.89 -1.72 2.80 → -1.89 -1.97 2.74", "O 0.00 0.22 1.99 → -0.26 0.09 1.90", "O -3.80 -1.76 0.40 → -3.73 -1.73 0.38", "O -3.81 0.13 1.98 → -3.52 0.09 1.90", "O -1.89 -3.70 -0.42 → -1.89 -3.46 -0.32", "Ti 0.00 -1.87 2.48 → 0.26 -1.86 2.53", "Ti -3.77 -1.76 2.37 → -4.03 -1.86 2.53", "Ti -3.81 0.13 0.02 → -4.02 0.32 -0.12", "Ti 0.00 4.08 0.02 → -0.01 3.97 -0.02", "Ti -2.05 4.09 -2.43 → -1.89 3.91 -2.40", "Ti 2.06 4.09 -2.43 → 1.88 3.90 -2.40", "Ti 2.08 -0.01 -2.47 → 1.97 0.16 -2.48", "Ti -2.08 -0.01 -2.47 → -1.89 0.20 -2.45", "O 0.00 2.03 -5.13 → 0.01 2.03 -5.22", "Ti 0.00 2.01 2.55 → -0.02 2.03 2.41", "O 1.89 4.01 -0.47 → 1.89 4.01 -0.43", "O -1.89 4.01 -0.47 → -1.89 3.86 -0.42"]}, "run_times": ["r²SCAN single point, in the DFT code, 2 runs (97 atoms): 12 to 13 s each on 16 vCPUs (AMD EPYC).", "HSE06 single point, in the DFT code, 2 runs (97 atoms): 66 to 69 s each on 16 vCPUs (AMD EPYC).", "RPA+ single point on r²SCAN's orbitals, in the DFT code, 2 runs (97 atoms): 1,630 to 1,754 s each on 32 vCPUs (AMD EPYC).", "RPA+ single point on HSE06's orbitals, in the DFT code, 2 runs (97 atoms): 1,909 to 2,103 s each on 32 vCPUs (AMD EPYC)."]}